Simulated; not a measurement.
{"formula": "Au3NbSe4", "space_group": "P-43m", "property": "refractive index and optical absorption", "method": {"name": "r²SCAN+rVV10 by independent particles, moved to HSE06's gap, without excitons, local fields, phonons or spin–orbit coupling", "program": "dft", "known_error": "In our tests on 54 crystals with direct gaps over 1.2 eV, it missed the refractive index measured below the gap by 3% on average, while Abbe numbers were about a quarter too high, and absorption near the edge was often only half the measured."}, "notes": ["The onsets share the error of HSE06's gap. In our tests on 150 semiconductors to which it gave 1 to 4 eV, HSE06 missed the measured gap by 0.3 eV on average, and was up to about 1 eV too narrow in ionic ones."], "caution": "Some of these results are doubtful; see the notes after them.", "values": {"refractive_index_at_long_wavelengths": 2.88, "electronic_permittivity": 8.32, "refractive_index_at_589_nm": 3.38, "abbe_number": null, "onset_of_direct_absorption_at_1_per_μm_eV": 1.84, "onset_above_band_gap_eV": 0.51, "onset_of_direct_absorption_at_10_per_μm_eV": 2.48, "direct_absorption_at_589_nm_per_μm": 4.6, "efficiency_of_an_ideal_solar_cell_0.5_μm_thick_by_direct_absorption_percent": 17.2}, "structure": {"cell": {"a": 6}, "sites": [["Au", "3c", 0, 0.5, 0.5], ["Nb", "1b", 0.5, 0.5, 0.5], ["Se", "4e", 0.2578, 0.2578, 0.2578]], "relaxed_in": "r²SCAN+rVV10", "starting_structure": "a calculated one, made by putting other elements into a structure from the Materials Project or the Crystallography Open Database and relaxing it with the learned potential PET-OMat"}, "ground_state": {"method": "r²SCAN+rVV10", "program": "dft", "energy_above_hull_meV_per_atom": 106, "magnetic_order": "none"}, "notes_on_the_results": {"notes": ["Every transition is moved up by 0.71 eV, which makes the least direct gap 1.82 eV, as in HSE06. The band gap in HSE06 is 1.33 eV, and without phonons nothing is absorbed between the two.", "The transition across r²SCAN+rVV10's least direct gap, at Γ, is allowed: its Kane energy 2|p|²/m is 4.15 eV, as a mean over polarisations. That is summed over the 3 transitions within about 0.03 eV of the lowest.", "Up to 9 eV, the mean ε₂, smoothed by 0.1 eV, has peaks of 14 at 3.2 eV, 9.1 at 4.5 eV and 7.1 at 7.9 eV.", "Light of 589 nm lies above the direct gap, so the index there is the real part of a complex one, which we haven't tested and which can change fast with the wavelength. The index rises by 0.3033 from 656 to 486 nm, for an Abbe number of 7.8, which doesn't count, since the crystal absorbs at or near those wavelengths.", "Sunlight (AM1.5G) offers 35.3 mA/cm² above the band gap of 1.33 eV, of which a film 500 nm thick on a mirror, with no reflection at its front, absorbs 18.4 by direct transitions. With only the radiative loss of a perfect absorber with that gap, a film's efficiency would be 17.2%. With so indirect a gap a real film also absorbs with a phonon's help, as silicon does, and could be far more efficient.", "Spin–orbit coupling, which is left out, narrows the least direct gap by 0.21 eV, and may move the onsets by as much. The absorption at 589 nm could then be much stronger.", "The remaining notes are on the crystal's structure and ground state.", "At its size, the gap in r²SCAN+rVV10 is typically 20 to 40% too narrow, by our tests, and can be under half the real one."]}, "run_times": {"this_property": ["HSE06 single point with band energies (8 atoms, 5×5×5 k-mesh, bands at 4 k-points): 23 s on 16 vCPUs (Intel Xeon 6975P-C).", "r²SCAN+rVV10 single point with independent-particle optics (8 atoms, 256 k-points, 112 bands, k·p interpolation between the k-points): 51 s on 4 vCPUs (AMD EPYC).", "r²SCAN+rVV10 single point with independent-particle optics (8 atoms, 256 k-points, 1 k-point for the optics, 18 empty bands): 24 s on 4 vCPUs (AMD EPYC).", "Together these used 11 vCPU-minutes."]}}